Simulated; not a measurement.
{"material": "amorphous Ni₇₀B₃₀", "nominal_atomic_percent": {"B": 30.0, "Ni": 70.0}, "how_its_cells_were_made": "The learned potential PET-MAD-S 1.6 cooled 6 melts of about 100 atoms (starting temperature 2300 to 2500 K) at 62 to 69 K/ps, with its pressure corrected to DFT's, to 45% of their starting temperature, and then to 300 K in a few ps. VASP, in r²SCAN at one k-point, without spin, then relaxed each glass's atoms and volume at 0 K. So fast a quench leaves more disorder than a real glass has, and the composition may really crystallise or unmix.", "cell": "Number 4 of 6. One cell's values scatter about the glass's.", "atoms_in_the_cell": {"B": 30, "Ni": 70}, "structure": {"method": "A learned potential's quench, relaxed in r²SCAN by VASP.", "cubic_cell_side_angstrom": 9.698, "positions_angstrom": {"B": [[0.8, 1.1, 0.46], [8.42, 8.37, 1.02], [5.27, 6.32, 5.75], [2.64, 8.27, 1.69], [1.85, 2.08, 5.6], [0.3, 8.96, 4.61], [7.97, 6.77, 3.88], [4.13, 3.07, 3.21], [2.83, 6.08, 3.44], [5.1, 8.83, 3.02], [7.34, 1.44, 5.49], [4.13, 3.5, 7.09], [5.67, 5.7, 2.26], [8.1, 7.92, 6.79], [2.22, 4.17, 0.91], [5.1, 8.07, 8.74], [0.2, 3.57, 7.81], [4.26, 0.14, 6.13], [7.53, 4.5, 6.72], [1.73, 7.72, 5.61], [7.79, 1.2, 9.0], [8.97, 4.22, 0.81], [1.08, 6.71, 9.38], [6.74, 1.77, 2.22], [7.54, 6.82, 0.06], [1.3, 8.2, 8.38], [9.54, 2.27, 3.48], [6.31, 1.64, 8.25], [3.85, 1.09, 0.13], [5.31, 4.31, 0.14]], "Ni": [[2.95, 7.5, 9.42], [6.77, 9.37, 2.33], [7.15, 5.05, 0.97], [5.7, 3.45, 1.93], [8.31, 4.96, 8.52], [5.56, 8.29, 6.42], [3.63, 7.34, 4.94], [2.36, 4.23, 2.99], [6.95, 8.83, 9.45], [3.97, 5.05, 1.41], [7.36, 6.26, 5.77], [9.01, 8.11, 2.9], [1.73, 5.66, 4.99], [5.67, 0.19, 4.68], [9.23, 6.31, 1.0], [3.68, 5.18, 6.18], [0.74, 1.69, 7.32], [5.89, 4.31, 5.68], [1.93, 3.77, 6.87], [6.77, 6.91, 7.95], [7.43, 0.21, 7.16], [9.54, 7.02, 5.2], [3.29, 9.26, 3.35], [9.46, 5.43, 3.31], [7.01, 5.07, 3.54], [4.4, 6.63, 7.69], [8.54, 0.8, 1.21], [4.63, 2.64, 8.79], [4.55, 5.08, 3.82], [7.91, 8.79, 5.01], [4.5, 8.96, 0.87], [0.86, 3.44, 4.63], [5.94, 1.15, 0.52], [1.57, 7.68, 3.49], [7.02, 3.07, 9.5], [3.49, 2.74, 1.31], [9.45, 4.8, 6.32], [5.98, 7.39, 4.13], [3.66, 3.05, 5.14], [9.54, 1.17, 5.28], [2.99, 8.48, 7.05], [0.83, 8.48, 0.82], [2.43, 0.59, 1.42], [5.8, 4.65, 7.97], [3.36, 4.75, 8.79], [4.77, 1.19, 2.6], [8.0, 2.61, 7.23], [1.6, 6.42, 7.36], [8.13, 3.32, 4.92], [0.82, 2.78, 1.74], [9.38, 0.07, 8.8], [2.05, 2.58, 9.17], [9.31, 2.56, 9.38], [7.93, 1.14, 3.63], [0.6, 0.44, 3.0], [5.97, 2.56, 4.11], [0.31, 8.81, 6.72], [2.19, 0.21, 8.81], [2.45, 1.86, 3.54], [5.4, 6.54, 0.25], [7.05, 7.13, 2.01], [9.06, 7.41, 8.51], [4.18, 7.15, 2.45], [3.17, 1.57, 7.03], [2.14, 0.12, 5.28], [0.89, 4.76, 9.33], [4.81, 0.2, 8.21], [1.9, 6.2, 1.54], [5.54, 1.9, 6.47], [8.18, 3.22, 2.32]]}}, "density": {"method": "The volume that VASP's r²SCAN gave after the learned potential's quench.", "known_error": "Against 31 measured amorphous metals it was 3% high on average, and its root-mean-square error in a change was 9%.", "g_per_cm3": 8.07}, "resistivity": {"method": "Calculated by the Kubo–Greenwood formula, in r²SCAN without spin, by our plane-wave PAW DFT code, at 500 eV on a shifted 3×3×3 mesh. The formula's delta function is broadened to a half-width of 0.1 eV at 1/e of its height. The conductivity is averaged over the axes. The structure is VASP's relaxed one, with no thermal motion, so the temperature enters only by the Fermi function. Spin–orbit coupling, localisation beyond the cell, and a real sample's impurities, voids and surfaces are left out.", "known_error": "It narrowly missed our bar on 93 measured amorphous metals with under 40% of Mn, Fe and Co. It was about 10% low on average, and the root-mean-square error of the logarithm was 26% (32% among films), against 53% for one constant. By a split made afterwards, the 71 that are based on transition metals give 21% against 28%, with 83% of clearly different pairs in the right order, where our bar is 85%. All ten that measure over 300 µΩ cm came out at 0.4 to 0.7 of that. Only one of the 93 held nitrogen, and none was a boride or phosphide of an early transition metal.", "cautions": ["Some of these results are doubtful; see the notes after them."], "at_300_k_microohm_cm": 113.0, "at_other_broadenings_microohm_cm": {"0.05 eV": 122.0, "0.2 eV": 116.0, "0.4 eV": 128.0}, "notes_on_the_results": {"cautions": ["In this cell, the program found no broadening at which the conductivity is level at 300 K.", "Among the checked alloys that were calculated at 100 to 200 µΩ cm, one constant did as well as this method (22%), so a small difference from another such alloy may not be real."]}}, "density_of_states": {"method": "Our sums over the same levels, in r²SCAN without spin, by our plane-wave PAW DFT code, each broadened by exp(−x²/s²) with s = 0.15 eV, and counting both spins.", "known_error": "It wasn't checked against measurements. A measured Sommerfeld coefficient is larger than the bare one, by the electrons' coupling to vibrations and spins.", "at_the_fermi_level_per_ev_and_atom": 0.55}, "run_times": ["r²SCAN ground state and Kubo–Greenwood sums in our DFT code (100 atoms): 103 s on 16 vCPUs (AMD EPYC)."]}